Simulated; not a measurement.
{"material": "amorphous SiO₂/largely crystalline HfO₂ with an oxide layer of 50% Ga and 50% Sc", "family": "dipole layers between amorphous silica and largely crystalline hafnia", "design": {"dopant": "Ga", "codopant": "Sc", "share": 50}, "added_cations_1e14_per_cm2": {"Ga": 3.63, "Sc": 3.63}, "method": "Learned potentials made this structure. NEP89 quenched the two films, and PET-MAD relaxed them, and then, with every mass set to 25 u, melted the middle of the stack at 5000 K, held it at 3200 K for 4.5 ps, cooled it to 1400 K in 9 ps and then to 100 K, and relaxed it. r²SCAN at 500 eV (PAW, Γ point, dipole correction) then relaxed it for up to 12 steps, towards 0.12 eV/Å. Atoms tagged 0 stayed where the potentials put them, and those tagged 2 moved as one body. The undoped stacks' and crystalline oxides' values were calculated beforehand in the DFT code, with the same PAW files. A threshold shift is the vacuum step of a blank, which is the same stack with a layer of HfO₂, less this stack's.", "check_against_measurements": "This method missed its check: for six elements, differences between mean shifts were 0.32 V off, where 0.25 was allowed and predicting no change gives 0.44. That supports a large change's direction, and not its size. The other quantities are unchecked. No measured shift was compared for Ga. Measured with Sc alone, in other stacks: −0.05 V for a whole film of its oxide, with fixed charge taken out (Adachi et al., ECS Transactions 11(4), 157, 2007).", "limits": "There is no silicon channel, gate metal or fixed charge, and the layer was put at the interface by hand. The potentials have no explicit long-range electrostatics. PET-MAD's energies favour large dipoles more than r²SCAN's do, so it probably exaggerates differences between layers. The slab's free faces can set its gap. The melt's height is fixed by an assumed volume for each oxide, which the added thickness mostly repeats.", "note": "This is one small glass. Its step scatters from glass to glass by 0.6 to 1.2 V, depending on the layer, so only the mean of many is a prediction. A state's shares are as the DFT code divides it among the atoms, and another division would give other shares.", "zero_of_the_shifts": "The blank only adds HfO₂ to HfO₂, which should shift nothing, yet its vacuum step lies 0.26 ± 0.05 V from that of the stack with no layer, for an unknown cause. So the zero of these shifts is unsure by about that much, and those from the blank were mostly more negative than the measured ones. This layer's mean shift is negative from the blank and positive from the stack with no layer, so the calculation doesn't show which way it moves a threshold.", "threshold_shift_of_all_cells_V": {"mean": -0.052, "standard_error": 0.061, "cells": 126, "mean_from_the_stack_with_no_layer": 0.207}, "r2SCAN": {"vacuum_step_hafnia_less_silica_eV": 0.097, "slab_gap_eV": 3.736, "highest_filled_state_shares": {"Si": 0.0, "O": 0.95, "Hf": 0.05, "Sc": 0.0, "Ga": 0.0}, "lowest_empty_state_shares": {"Si": 0.1, "O": 0.52, "Hf": 0.03, "Sc": 0.22, "Ga": 0.12}, "threshold_shift_V": -1.47, "largest_force_left_eV_per_angstrom": 0.068, "dopants": {"Ga": {"effective_coordination_number": 3.94, "oxygen_bond_angstrom": 1.873, "share_of_its_oxygens_on_Si": 0.42, "share_of_its_oxygens_on_Hf": 0.25}, "Sc": {"effective_coordination_number": 4.82, "oxygen_bond_angstrom": 2.079, "share_of_its_oxygens_on_Si": 0.32, "share_of_its_oxygens_on_Hf": 0.64}}, "Si_O_Si_bridges": 42, "oxygens_on_one_Si": 12, "O_O_bonds": 0}, "structure_from_the_learned_potentials": {"cell_angstrom": [10.5, 10.5, 29.0], "elements": "Si Si Si O Si O Si O O O O Si Si Si Si O O Si O Si Si O O Si O Si O O Si O O Si O Si O Si Si O Si Si Si O O O O O O O O Si O O O O Si O O O O O O O O O O O O O O O O O O Hf Hf O O O O O O O O O Hf O O O O O O O O Hf O O O Hf O Hf O O Hf O Hf Hf Hf O O O Hf O O Hf Hf O O Hf O O Hf Hf O O O Hf Hf O O Hf Hf O Hf O O O O Hf Hf O O Hf O O Sc O O O Ga Sc O Sc O Ga O Sc O Ga O O O O O Ga", "tags": "10111100011101110101110110100110100001000111000001010100100100000101011121111211211122212221211122121122112222222211222211212111121121211212122111111111111111111111", "positions_angstrom": [[0.248, 3.213, 13.166], [4.583, 10.281, 6.387], [4.489, 6.317, 10.782], [1.383, 9.408, 13.054], [4.474, 6.88, 13.853], [8.388, 4.008, 10.296], [7.96, 3.932, 8.773], [3.571, 0.845, 5.629], [2.392, 4.998, 7.891], [9.761, 4.22, 12.324], [5.76, 6.828, 9.935], [8.625, 8.533, 14.655], [2.43, 1.911, 6.146], [4.147, 0.744, 11.461], [5.018, 3.186, 10.62], [3.182, 0.588, 10.162], [4.439, 0.126, 7.99], [7.378, 5.798, 14.017], [9.932, 1.533, 7.645], [8.698, 5.068, 11.451], [7.08, 1.27, 11.308], [1.474, 4.274, 13.438], [4.771, 2.489, 9.168], [0.124, 8.488, 12.461], [4.618, 4.694, 10.972], [3.667, 1.329, 8.792], [3.122, 6.546, 9.991], [2.744, 3.464, 5.718], [8.448, 7.494, 6.944], [7.132, 9.177, 14.689], [5.103, 0.925, 15.521], [3.612, 7.319, 6.674], [7.754, 4.391, 14.722], [7.721, 10.218, 6.206], [0.664, 5.128, 6.025], [2.115, 6.365, 8.723], [6.062, 6.389, 8.413], [7.211, 1.235, 12.96], [2.249, 4.91, 6.266], [8.604, 1.15, 8.499], [9.87, 1.815, 6.042], [4.018, 2.404, 11.678], [10.464, 8.502, 10.804], [8.969, 6.449, 10.635], [9.361, 3.34, 5.704], [0.924, 1.578, 5.577], [7.606, 2.42, 8.314], [9.434, 7.773, 8.222], [8.337, 8.736, 5.903], [9.969, 7.342, 9.734], [4.711, 6.505, 7.552], [6.5, 2.776, 11.026], [7.852, 10.403, 7.818], [5.7, 0.319, 11.118], [9.651, 4.77, 6.448], [9.295, 4.494, 8.02], [0.678, 6.346, 9.379], [6.132, 10.405, 5.86], [3.072, 6.178, 5.618], [5.895, 6.356, 14.379], [4.128, 8.732, 6.088], [7.008, 7.414, 7.638], [8.808, 6.131, 6.114], [6.715, 4.896, 8.402], [2.352, 7.602, 7.684], [9.265, 8.984, 13.187], [8.712, 0.802, 5.462], [0.5, 7.0, 13.01], [2.51, 1.845, 7.773], [8.284, 0.918, 10.204], [8.454, 6.884, 14.525], [7.464, 5.498, 12.416], [8.666, 1.622, 23.464], [9.018, 3.508, 16.1], [5.753, 8.571, 18.324], [4.289, 8.624, 19.837], [7.087, 10.061, 17.753], [8.636, 3.373, 21.51], [10.028, 2.773, 14.535], [2.198, 4.701, 18.855], [0.982, 8.608, 23.538], [9.72, 8.672, 19.672], [1.679, 9.994, 18.326], [5.064, 3.338, 17.824], [4.791, 5.11, 21.994], [8.67, 8.615, 23.474], [8.633, 10.362, 21.518], [4.569, 10.27, 17.817], [5.91, 3.364, 21.698], [3.42, 1.615, 23.476], [8.639, 6.873, 21.509], [2.144, 0.05, 15.281], [0.666, 6.867, 21.709], [3.518, 3.175, 19.233], [0.166, 5.07, 16.046], [0.852, 1.873, 12.469], [3.422, 8.606, 23.464], [7.38, 6.864, 23.091], [9.796, 1.635, 19.915], [10.046, 5.119, 21.996], [2.817, 2.289, 14.45], [2.604, 2.058, 17.484], [7.375, 3.368, 23.09], [3.387, 6.844, 21.516], [8.347, 6.957, 19.415], [0.735, 1.406, 18.412], [10.046, 8.614, 22.007], [3.381, 10.367, 21.52], [3.382, 3.355, 21.51], [3.42, 5.102, 23.47], [10.047, 1.616, 22.003], [0.98, 1.617, 23.533], [0.977, 5.116, 23.528], [7.378, 10.366, 23.098], [3.342, 10.482, 19.4], [6.992, 6.959, 17.893], [0.658, 3.366, 21.712], [2.131, 10.362, 23.108], [6.231, 8.612, 23.522], [0.66, 10.364, 21.724], [8.356, 10.407, 19.336], [1.172, 5.984, 14.554], [6.225, 5.115, 23.52], [4.576, 6.778, 17.921], [8.667, 5.123, 23.461], [5.95, 5.171, 18.267], [0.5, 5.431, 18.094], [5.351, 3.489, 13.913], [4.631, 1.535, 19.862], [2.13, 6.858, 23.101], [0.159, 8.652, 17.64], [7.26, 5.128, 19.811], [4.79, 1.616, 22.0], [7.128, 8.647, 19.824], [6.228, 1.621, 23.523], [2.057, 1.671, 19.857], [9.776, 0.062, 17.88], [4.798, 8.61, 21.998], [8.526, 3.431, 19.372], [5.906, 10.365, 21.714], [9.865, 5.148, 19.78], [2.13, 3.362, 23.099], [5.912, 6.86, 21.7], [9.593, 6.902, 17.817], [6.14, 1.341, 17.45], [4.573, 4.984, 19.847], [7.779, 4.228, 17.581], [10.146, 3.171, 17.848], [6.814, 2.579, 14.318], [5.566, 10.109, 14.162], [3.707, 0.131, 12.859], [3.227, 6.61, 19.354], [9.636, 8.834, 15.858], [1.923, 0.826, 13.52], [4.499, 7.009, 12.224], [3.56, 3.743, 13.433], [7.394, 1.782, 19.057], [2.327, 8.858, 14.677], [4.159, 8.397, 14.41], [3.288, 5.83, 14.231], [1.515, 7.176, 18.444], [1.582, 7.593, 15.696], [7.552, 2.054, 15.922], [3.333, 1.364, 15.969]]}, "structure_after_r2SCAN": {"cell_angstrom": [10.5, 10.5, 29.0], "elements": "Si Si Si O Si O Si O O O O Si Si Si Si O O Si O Si Si O O Si O Si O O Si O O Si O Si O Si Si O Si Si Si O O O O O O O O Si O O O O Si O O O O O O O O O O O O O O O O O O Hf Hf O O O O O O O O O Hf O O O O O O O O Hf O O O Hf O Hf O O Hf O Hf Hf Hf O O O Hf O O Hf Hf O O Hf O O Hf Hf O O O Hf Hf O O Hf Hf O Hf O O O O Hf Hf O O Hf O O Sc O O O Ga Sc O Sc O Ga O Sc O Ga O O O O O Ga", "tags": "10111100011101110101110110100110100001000111000001010100100100000101011121111211211122212221211122121122112222222211222211212111121121211212122111111111111111111111", "positions_angstrom": [[0.458, 3.186, 12.89], [4.583, 10.281, 6.387], [4.505, 6.255, 10.781], [1.48, 9.425, 12.898], [4.615, 6.793, 13.852], [8.422, 3.99, 10.273], [7.96, 3.932, 8.773], [3.571, 0.845, 5.629], [2.392, 4.998, 7.891], [9.919, 4.252, 12.189], [5.757, 6.808, 9.931], [8.77, 8.419, 14.469], [2.43, 1.911, 6.146], [4.215, 0.652, 11.364], [5.098, 3.124, 10.622], [3.161, 0.568, 10.132], [4.439, 0.126, 7.99], [7.508, 5.684, 13.948], [9.932, 1.533, 7.645], [8.768, 5.059, 11.404], [7.087, 1.147, 11.216], [1.679, 4.263, 13.14], [4.771, 2.489, 9.168], [0.246, 8.479, 12.316], [4.664, 4.63, 10.98], [3.667, 1.329, 8.792], [3.13, 6.494, 9.996], [2.744, 3.464, 5.718], [8.448, 7.494, 6.944], [7.259, 9.014, 14.548], [5.347, 0.929, 15.218], [3.612, 7.319, 6.674], [7.952, 4.326, 14.656], [7.721, 10.218, 6.206], [0.664, 5.128, 6.025], [2.115, 6.365, 8.723], [6.062, 6.389, 8.413], [7.095, 0.964, 12.853], [2.249, 4.91, 6.266], [8.604, 1.15, 8.499], [9.87, 1.815, 6.042], [4.14, 2.299, 11.663], [10.557, 8.531, 10.67], [8.992, 6.469, 10.616], [9.361, 3.34, 5.704], [0.924, 1.578, 5.577], [7.606, 2.42, 8.314], [9.434, 7.773, 8.222], [8.337, 8.736, 5.903], [9.993, 7.338, 9.704], [4.711, 6.505, 7.552], [6.581, 2.688, 10.986], [7.852, 10.403, 7.818], [5.723, 0.246, 10.853], [9.651, 4.77, 6.448], [9.295, 4.494, 8.02], [0.672, 6.308, 9.345], [6.132, 10.405, 5.86], [3.072, 6.178, 5.618], [6.044, 6.284, 14.352], [4.128, 8.732, 6.088], [7.008, 7.414, 7.638], [8.808, 6.131, 6.114], [6.715, 4.896, 8.402], [2.352, 7.602, 7.684], [9.363, 8.935, 13.006], [8.712, 0.802, 5.462], [0.69, 6.997, 12.799], [2.51, 1.845, 7.773], [8.354, 0.869, 10.168], [8.628, 6.787, 14.3], [7.503, 5.4, 12.344], [8.984, 1.351, 23.126], [9.212, 3.265, 15.799], [6.056, 8.298, 17.974], [4.605, 8.36, 19.484], [7.34, 9.849, 17.486], [8.954, 3.102, 21.171], [10.284, 2.608, 14.228], [2.484, 4.46, 18.565], [1.299, 8.337, 23.199], [10.03, 8.412, 19.354], [1.976, 9.754, 17.994], [5.322, 3.101, 17.483], [5.108, 4.84, 21.655], [8.987, 8.344, 23.135], [8.951, 10.091, 21.179], [4.815, 10.0, 17.432], [6.228, 3.093, 21.359], [3.738, 1.344, 23.138], [8.956, 6.602, 21.17], [2.29, 0.022, 15.096], [0.984, 6.596, 21.37], [3.785, 2.939, 18.928], [0.424, 4.883, 15.746], [1.079, 1.874, 12.145], [3.739, 8.335, 23.126], [7.698, 6.593, 22.752], [10.11, 1.388, 19.588], [10.364, 4.848, 21.657], [2.961, 2.232, 14.22], [2.84, 1.942, 17.196], [7.692, 3.097, 22.752], [3.704, 6.573, 21.178], [8.636, 6.686, 19.09], [1.018, 1.165, 18.101], [10.364, 8.343, 21.668], [3.698, 10.096, 21.181], [3.699, 3.084, 21.172], [3.737, 4.831, 23.132], [10.364, 1.345, 21.664], [1.297, 1.346, 23.194], [1.294, 4.845, 23.19], [7.695, 10.095, 22.76], [3.632, 10.198, 19.066], [7.288, 6.691, 17.549], [0.976, 3.095, 21.373], [2.448, 10.091, 22.769], [6.548, 8.341, 23.183], [0.977, 10.092, 21.386], [8.659, 10.14, 19.025], [1.329, 5.919, 14.337], [6.543, 4.844, 23.181], [4.857, 6.508, 17.574], [8.984, 4.852, 23.122], [6.241, 4.916, 17.951], [0.784, 5.167, 17.793], [5.536, 3.49, 13.803], [4.963, 1.255, 19.437], [2.447, 6.587, 22.762], [0.458, 8.402, 17.336], [7.545, 4.884, 19.511], [5.107, 1.345, 21.661], [7.43, 8.361, 19.478], [6.545, 1.35, 23.184], [2.374, 1.39, 19.538], [10.069, -0.178, 17.581], [5.115, 8.339, 21.659], [8.828, 3.173, 19.068], [6.223, 10.094, 21.375], [10.163, 4.878, 19.461], [2.448, 3.091, 22.76], [6.23, 6.589, 21.361], [9.89, 6.647, 17.501], [6.307, 1.105, 17.384], [4.872, 4.726, 19.517], [8.048, 3.959, 17.33], [10.418, 2.929, 17.514], [6.666, 2.259, 14.359], [5.745, 9.951, 13.936], [3.852, -0.018, 12.747], [3.52, 6.35, 19.025], [9.819, 8.692, 15.625], [1.989, 0.81, 13.342], [4.562, 6.936, 12.219], [3.73, 3.735, 13.308], [7.684, 1.52, 18.832], [2.469, 8.837, 14.492], [4.299, 8.325, 14.346], [3.438, 5.737, 14.216], [1.81, 6.909, 18.123], [1.714, 7.55, 15.483], [7.777, 1.823, 15.716], [3.562, 1.298, 15.688]]}, "run_times": ["melt and quench of 2 cells with the learned potential PET-MAD, 64 runs (164 atoms): 2,582 to 6,351 s each on 4 vCPUs (AMD EPYC, Intel Xeon).", "r²SCAN relaxation, 127 runs (164 atoms): 113 to 1,102 s each on 16 vCPUs (AMD EPYC, Intel Xeon).", "HSE06 single point, 4 runs (164 atoms): 692 to 893 s each on 16 vCPUs (AMD EPYC, Intel Xeon)."]}